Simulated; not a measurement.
{"formula": "NaSr2BiS4", "space_group": "Imma", "property": "refractive index and optical absorption", "method": {"name": "r²SCAN with spin–orbit coupling, by independent particles, with the shift that would give HSE06's gap without the coupling, and without excitons, local fields or phonons", "program": "dft", "known_error": "In our tests it missed 15 measured gaps of compounds of Tl, Pb or Bi by 0.4 eV on average, mostly too low, and eight refractive indices were 4% too high."}, "notes": ["Each transition is smeared by 0.1 eV, which limits how well an onset is placed.", "The remaining notes are on the crystal's structure and ground state.", "Without spin–orbit coupling, the gap in r²SCAN+rVV10 of a compound of Pb, Bi or Po can be far wider than the real one, as it is in PbTe and Bi₂Te₃.", "With spin–orbit coupling a gap in r²SCAN+rVV10 is usually too narrow, so it needn't be nearer the real one than the gap without."], "values": {"refractive_index_at_long_wavelengths": 2.56, "electronic_permittivity": 6.57, "refractive_index_at_589_nm": 2.95, "refractive_index_at_589_nm_by_polarisation": {"along a": 2.94, "along b": 2.79, "along c": 3.12}, "birefringence_at_long_wavelengths": 0.141, "birefringence_at_589_nm": 0.327, "abbe_number": null, "onset_of_direct_absorption_at_1_per_μm_eV": 2.18, "onset_above_band_gap_eV": 0.09, "onset_of_direct_absorption_at_10_per_μm_eV": 2.54, "direct_absorption_at_589_nm_per_μm": 0, "efficiency_of_an_ideal_solar_cell_0.5_μm_thick_by_direct_absorption_percent": 17.7}, "structure": {"cell": {"a": 8.257, "b": 8.379, "c": 11.624}, "sites": [["Na", "4a", 0, 0, 0], ["Sr", "4b", 0, 0, 0.5], ["Sr", "4c", 0.25, 0.25, 0.25], ["Bi", "4d", 0.25, 0.25, 0.75], ["S", "8h", 0, 0.0108, 0.7534], ["S", "8i", 0.2514, 0.25, 0.5063]], "relaxed_in": "r²SCAN+rVV10", "starting_structure": "a calculated one from the Alexandria database"}, "ground_state": {"method": "r²SCAN+rVV10", "program": "dft", "energy_above_hull_meV_per_atom": 46, "magnetic_order": "none"}, "notes_on_the_results": {"notes": ["Every transition is moved up by 0.37 eV, which without the coupling would make the least direct gap 2.70 eV, as in HSE06. The coupling narrows r²SCAN's least direct gap by 0.54 eV, to 1.79 eV, which the shift makes 2.16 eV. It narrows r²SCAN's band gap by 0.53 eV, and the same change turns the 2.63 eV in HSE06 into 2.09 eV.", "Some polarisation reaches 1 per μm at 2.16 eV, and at 2.25 eV all of them do, a spread of 0.08 eV. By axis, it is first reached at 2.18 eV along a, 2.25 eV along b and 2.16 eV along c.", "Up to 9 eV, the mean ε₂, smoothed by 0.1 eV, has peaks of 6.1 at 3.8 eV, 9.0 at 5.2 eV and 4.6 at 8.5 eV.", "The mean index rises by 0.4046 from 656 to 486 nm, for an Abbe number of 4.8, which doesn't count, since the crystal absorbs at or near those wavelengths.", "Sunlight (AM1.5G) offers 12.6 mA/cm² above the band gap of 2.09 eV, of which a film 500 nm thick on a mirror, with no reflection at its front, absorbs 10.7 by direct transitions. With only the radiative loss of a perfect absorber with that gap, a film's efficiency would be 17.7%.", "Without the coupling, by the same functional and shift, absorption would reach 1 per μm at 2.80 eV, which is 0.17 eV above its band gap of 2.63 eV; the index at 589 nm would be 2.69; a film's efficiency would be 6.8%."]}, "run_times": {"this_property": ["r²SCAN single point, 2 runs (16 atoms): 4 s (3×3×3 k-mesh) and 11 s (5×5×5 k-mesh) on 4 vCPUs (AMD EPYC).", "r²SCAN single point with band energies (16 atoms, 3×3×3 k-mesh, bands at 55 k-points): 5 s on 16 vCPUs (AMD EPYC).", "r²SCAN single point with band energies (16 atoms, 3×3×3 k-mesh, bands at 29 k-points): 10 s on 4 vCPUs (AMD EPYC).", "HSE06 single point with band energies (16 atoms, 3×3×3 k-mesh, bands at 5 k-points): 11 s on 16 vCPUs (AMD EPYC).", "r²SCAN+SOC single point with band energies (16 atoms, 3×3×3 k-mesh, with a search for the band edges over many further k-points): 7 s on 16 vCPUs (AMD EPYC).", "r²SCAN+SOC single point with independent-particle optics (16 atoms, 48 k-points, 1,296-point k-mesh for the optics, 324 bands): 6.3 min on 16 vCPUs (AMD EPYC).", "r²SCAN single point with independent-particle optics (16 atoms, 48 k-points, 1,296-point k-mesh for the optics, 162 bands): 37 s on 16 vCPUs (AMD EPYC).", "r²SCAN single point with independent-particle optics (16 atoms, 48 k-points, 162 bands, k·p interpolation between the k-points): 55 s on 4 vCPUs (AMD EPYC).", "Together these used 2.0 vCPU-hours."]}}